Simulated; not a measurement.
{"material": "Al₀.₅Ga₀.₅N/Al₀.₃₁₂₅Ga₀.₆₈₇₅N on GaN(0001)", "family": "junctions of wurtzite nitrides and oxides", "design": {"substrate": "GaN", "face": "0001", "first": "Al0.5Ga0.5N", "second": "Al0.3125Ga0.6875N"}, "junction": "Al₀.₅Ga₀.₅N/Al₀.₃₁₂₅Ga₀.₆₈₇₅N on GaN(0001)", "substrate": "GaN", "face": "0001", "method": "VASP. Each layer is strained to the substrate's lattice and relaxed in r²SCAN+rVV10. Its band edges are HSE06's, plus the shift that spin–orbit coupling gives the valence edge in r²SCAN. A superlattice of the two, relaxed in r²SCAN, lines them up. An alloy's conduction edge is the centre of its lowest unfolded valley.", "check_against_measurements": {"summary": "Against ten measured wurtzite junctions, all with GaN or ZnO as one side, changes in the barrier for holes were worse than predicting none. That comes from ScAlN on GaN, which missed a second-hand value (Jin et al., 2020, as quoted by Lonergan et al., 2026) by 0.79 eV. Our DFT code gives the same barrier within 0.01, and the cause is unchecked. Scandium was left out of these rules after that was seen. The other nine missed by 0.07 on average, where their measured barriers average only 0.11 and none is over 0.25, so they miss the bar too. Of four barriers for electrons, two came out at about half the measured value, and one at over twice it. Larger barriers are unchecked, and the gaps weren't scored.", "properties": {"barrier for electrons": {"bar": "missed, with only four measured junctions against the six needed, which were 0.18 eV off on barriers that average 0.33", "least_change_taken_as_resolved": "0.35 eV"}, "barrier for holes": {"bar": "missed, with an error in a change of 0.25 eV, or 0.09 without one junction with scandium, where predicting no change has 0.17 and the bar is half of that", "least_change_taken_as_resolved": "0.35 eV"}}, "failed": {"barrier for holes, counting one junction with scandium, which was then left out of the family": "an error in a change of 0.25 eV, against a bar of 0.09 and 0.17 for predicting no change"}}, "limits": "The atoms are at rest and the interfaces abrupt. Each layer is taken as coherent and uniform, whether or not it could be grown so. This method's gaps are mostly too small, by up to about 0.3 eV in cubic III–V compounds, 0.5 in cubic II–VI ones and 0.9 in ZnO, so it can close a narrow gap that is really open. On this polar face the layers' polarisation gives them fields. The barriers are the steps at the interfaces, without those. An alloy's small cell can split its top valence bands without any strain, which lifts its valence edge. The small cell also mixes the valleys, so the conduction edge can lie 0.3 eV above the cell's lowest level, and is then uncertain by about 0.1. The line-up is the mean over two cuts of the alloy's cell, of which the first is shown.", "definition": "A barrier is the step in energy that a carrier meets in passing from the first layer into the second, as the mean of the superlattice's two interfaces. For electrons it is the second layer's conduction edge less the first's, and for holes the first layer's valence edge less the second's.", "barriers_eV": {"HSE06": {"electrons": -0.227, "holes": -0.097}, "HSE06 with spin–orbit coupling": {"electrons": -0.227, "holes": -0.099}}, "alignment_as_calculated": "of type I, with both carriers in the second layer, though its smaller barrier is near enough to zero for the method's error to change the type", "fields_along_0001_in_the_superlattices_layers_MV_per_cm": [0.8, -1.4], "first_layer": {"material": "Al0.5Ga0.5N", "cell": "one special quasirandom structure of 32 atoms", "unstrained_a_by_Vegards_law_A": 3.142, "mean_strain_in_plane_percent": 1.27, "strain_along_growth_axis_percent": -0.5, "mean_tensile_stress_in_plane_GPa": 6.0, "mean_bond_lengths_A": {"Al–N": 1.906, "Ga–N": 1.957}, "band_gap_eV": {"HSE06": 4.12, "HSE06 with spin–orbit coupling": 4.121}, "HSE06_valleys_above_conduction_edge_eV": {"Γ": [0.0], "U": [1.61, 1.62, 1.62], "K": [2.23], "M": [2.25, 2.27, 2.3]}, "r2SCAN_splitting_of_top_two_valence_bands_by_strain_and_the_cells_low_symmetry_eV": 0.084, "structure_before_relaxing": {"cell_A": [[6.364, 0.0, 0.0], [-3.182, 5.511, 0.0], [0.0, 0.0, 10.075]], "symbols": ["Al", "N", "Al", "N", "Ga", "N", "Ga", "N", "Al", "N", "Al", "N", "Ga", "N", "Ga", "N", "Al", "N", "Ga", "N", "Al", "N", "Ga", "N", "Ga", "N", "Al", "N", "Ga", "N", "Al", "N"], "positions_A": [[0.0, 1.837, 1.259], [0.0, 1.837, 3.149], [1.591, 0.919, 3.778], [1.591, 0.919, 0.63], [0.0, 1.837, 6.297], [0.0, 1.837, 8.186], [1.591, 0.919, 8.816], [1.591, 0.919, 5.667], [-1.591, 4.593, 1.259], [-1.591, 4.593, 3.149], [0.0, 3.674, 3.778], [0.0, 3.674, 0.63], [-1.591, 4.593, 6.297], [-1.591, 4.593, 8.186], [0.0, 3.674, 8.816], [0.0, 3.674, 5.667], [3.182, 1.837, 1.259], [3.182, 1.837, 3.149], [4.773, 0.919, 3.778], [4.773, 0.919, 0.63], [3.182, 1.837, 6.297], [3.182, 1.837, 8.186], [4.773, 0.919, 8.816], [4.773, 0.919, 5.667], [1.591, 4.593, 1.259], [1.591, 4.593, 3.149], [3.182, 3.674, 3.778], [3.182, 3.674, 0.63], [1.591, 4.593, 6.297], [1.591, 4.593, 8.186], [3.182, 3.674, 8.816], [3.182, 3.674, 5.667]]}, "structure_after_relaxing": {"cell_A": [[6.364, 0.0, 0.0], [-3.182, 5.511, 0.0], [0.0, 0.0, 10.101]], "symbols": ["Al", "N", "Al", "N", "Ga", "N", "Ga", "N", "Al", "N", "Al", "N", "Ga", "N", "Ga", "N", "Al", "N", "Ga", "N", "Al", "N", "Ga", "N", "Ga", "N", "Al", "N", "Ga", "N", "Al", "N"], "positions_A": [[0.003, 1.836, 1.266], [0.034, 1.854, 3.161], [1.595, 0.919, 3.743], [1.593, 0.917, 0.713], [0.009, 1.838, 6.275], [0.005, 1.837, 8.224], [1.597, 0.92, 8.846], [1.63, 0.937, 5.647], [-1.597, 4.591, 1.264], [-1.597, 4.592, 3.171], [-0.006, 3.673, 3.743], [-0.037, 3.654, 0.701], [-1.593, 4.594, 6.276], [-1.627, 4.577, 8.237], [-0.005, 3.676, 8.846], [-0.002, 3.676, 5.636], [3.18, 1.844, 1.257], [3.146, 1.862, 3.148], [4.768, 0.926, 3.761], [4.771, 0.96, 0.695], [3.174, 1.842, 6.285], [3.175, 1.879, 8.19], [4.765, 0.925, 8.831], [4.736, 0.938, 5.715], [1.6, 4.587, 1.256], [1.596, 4.553, 3.208], [3.188, 3.669, 3.759], [3.223, 3.651, 0.635], [1.595, 4.584, 6.285], [1.625, 4.571, 8.251], [3.185, 3.668, 8.833], [3.185, 3.631, 5.653]]}}, "second_layer": {"material": "Al0.3125Ga0.6875N", "cell": "one special quasirandom structure of 32 atoms", "unstrained_a_by_Vegards_law_A": 3.157, "mean_strain_in_plane_percent": 0.79, "strain_along_growth_axis_percent": -0.25, "mean_tensile_stress_in_plane_GPa": 3.8, "mean_bond_lengths_A": {"Al–N": 1.904, "Ga–N": 1.953}, "band_gap_eV": {"HSE06": 3.796, "HSE06 with spin–orbit coupling": 3.795}, "HSE06_valleys_above_conduction_edge_eV": {"Γ": [0.0], "U": [1.82, 1.82, 1.81], "K": [2.54], "M": [2.58, 2.58, 2.59]}, "r2SCAN_splitting_of_top_two_valence_bands_by_strain_and_the_cells_low_symmetry_eV": 0.028, "structure_before_relaxing": {"cell_A": [[6.364, 0.0, 0.0], [-3.182, 5.511, 0.0], [0.0, 0.0, 10.182]], "symbols": ["Al", "N", "Ga", "N", "Al", "N", "Ga", "N", "Al", "N", "Ga", "N", "Ga", "N", "Ga", "N", "Ga", "N", "Al", "N", "Ga", "N", "Ga", "N", "Al", "N", "Ga", "N", "Ga", "N", "Ga", "N"], "positions_A": [[0.0, 1.837, 1.273], [0.0, 1.837, 3.182], [1.591, 0.919, 3.818], [1.591, 0.919, 0.636], [0.0, 1.837, 6.364], [0.0, 1.837, 8.273], [1.591, 0.919, 8.909], [1.591, 0.919, 5.727], [-1.591, 4.593, 1.273], [-1.591, 4.593, 3.182], [0.0, 3.674, 3.818], [0.0, 3.674, 0.636], [-1.591, 4.593, 6.364], [-1.591, 4.593, 8.273], [0.0, 3.674, 8.909], [0.0, 3.674, 5.727], [3.182, 1.837, 1.273], [3.182, 1.837, 3.182], [4.773, 0.919, 3.818], [4.773, 0.919, 0.636], [3.182, 1.837, 6.364], [3.182, 1.837, 8.273], [4.773, 0.919, 8.909], [4.773, 0.919, 5.727], [1.591, 4.593, 1.273], [1.591, 4.593, 3.182], [3.182, 3.674, 3.818], [3.182, 3.674, 0.636], [1.591, 4.593, 6.364], [1.591, 4.593, 8.273], [3.182, 3.674, 8.909], [3.182, 3.674, 5.727]]}, "structure_after_relaxing": {"cell_A": [[6.364, 0.0, 0.0], [-3.182, 5.511, 0.0], [0.0, 0.0, 10.204]], "symbols": ["Al", "N", "Ga", "N", "Al", "N", "Ga", "N", "Al", "N", "Ga", "N", "Ga", "N", "Ga", "N", "Ga", "N", "Al", "N", "Ga", "N", "Ga", "N", "Al", "N", "Ga", "N", "Ga", "N", "Ga", "N"], "positions_A": [[-0.003, 1.836, 1.273], [-0.037, 1.817, 3.164], [1.582, 0.918, 3.806], [1.553, 0.902, 0.685], [-0.005, 1.835, 6.351], [-0.003, 1.839, 8.25], [1.581, 0.923, 8.928], [1.556, 0.937, 5.763], [-1.589, 4.593, 1.259], [-1.589, 4.595, 3.149], [-0.0, 3.672, 3.796], [0.002, 3.67, 0.707], [-1.587, 4.592, 6.366], [-1.588, 4.591, 8.317], [0.002, 3.665, 8.939], [0.001, 3.634, 5.753], [3.185, 1.833, 1.273], [3.216, 1.814, 3.225], [4.781, 0.917, 3.802], [4.812, 0.899, 0.68], [3.189, 1.832, 6.354], [3.184, 1.836, 8.313], [4.782, 0.921, 8.93], [4.812, 0.937, 5.706], [1.589, 4.596, 1.271], [1.587, 4.636, 3.169], [3.181, 3.681, 3.795], [3.179, 3.713, 0.695], [1.589, 4.599, 6.356], [1.588, 4.593, 8.307], [3.18, 3.676, 8.939], [3.183, 3.677, 5.742]]}}, "superlattice_before_relaxing": {"cell_A": [[6.364, 0.0, 0.0], [-3.182, 5.511, 0.0], [0.0, 0.0, 30.457]], "symbols": ["Al", "N", "Al", "N", "Ga", "N", "Ga", "N", "Al", "N", "Al", "N", "Ga", "N", "Ga", "N", "Al", "N", "Ga", "N", "Al", "N", "Ga", "N", "Ga", "N", "Al", "N", "Ga", "N", "Al", "N", "Al", "N", "Al", "N", "Al", "N", "Al", "N", "Al", "N", "Ga", "N", "Ga", "N", "Al", "N", "Al", "N", "Ga", "N", "Al", "N", "Ga", "N", "Al", "N", "Ga", "N", "Ga", "N", "Ga", "N", "Ga", "N", "Al", "N", "Ga", "N", "Ga", "N", "Al", "N", "Ga", "N", "Ga", "N", "Ga", "N", "Al", "N", "Ga", "N", "Al", "N", "Ga", "N", "Ga", "N", "Al", "N", "Al", "N", "Ga", "N"], "positions_A": [[0.003, 1.836, 1.266], [0.034, 1.854, 3.161], [1.595, 0.919, 3.743], [1.593, 0.917, 0.713], [0.009, 1.838, 6.275], [0.005, 1.837, 8.224], [1.597, 0.92, 8.846], [1.63, 0.937, 5.647], [-1.597, 4.591, 1.264], [-1.597, 4.592, 3.171], [-0.006, 3.673, 3.743], [-0.037, 3.654, 0.701], [-1.593, 4.594, 6.276], [-1.627, 4.577, 8.237], [-0.005, 3.676, 8.846], [-0.002, 3.676, 5.636], [3.18, 1.844, 1.257], [3.146, 1.862, 3.148], [4.768, 0.926, 3.761], [4.771, 0.96, 0.695], [3.174, 1.842, 6.285], [3.175, 1.879, 8.19], [4.765, 0.925, 8.831], [4.736, 0.938, 5.715], [1.6, 4.587, 1.256], [1.596, 4.553, 3.208], [3.188, 3.669, 3.759], [3.223, 3.651, 0.635], [1.595, 4.584, 6.285], [1.625, 4.571, 8.251], [3.185, 3.668, 8.833], [3.185, 3.631, 5.653], [0.003, 1.836, 11.366], [0.034, 1.854, 13.262], [1.595, 0.919, 13.844], [1.593, 0.917, 10.814], [-1.597, 4.591, 11.365], [-1.597, 4.592, 13.272], [-0.006, 3.673, 13.844], [-0.037, 3.654, 10.802], [3.18, 1.844, 11.358], [3.146, 1.862, 13.249], [4.768, 0.926, 13.862], [4.771, 0.96, 10.796], [1.6, 4.587, 11.357], [1.596, 4.553, 13.309], [3.188, 3.669, 13.86], [3.223, 3.651, 10.735], [-0.003, 1.836, 16.424], [-0.037, 1.817, 18.316], [1.582, 0.918, 18.958], [1.553, 0.902, 15.837], [-0.005, 1.835, 21.502], [-0.003, 1.839, 23.401], [1.581, 0.923, 24.079], [1.556, 0.937, 20.914], [-1.589, 4.593, 16.411], [-1.589, 4.595, 18.3], [-0.0, 3.672, 18.947], [0.002, 3.67, 15.858], [-1.587, 4.592, 21.517], [-1.588, 4.591, 23.468], [0.002, 3.665, 24.09], [0.001, 3.634, 20.904], [3.185, 1.833, 16.424], [3.216, 1.814, 18.376], [4.781, 0.917, 18.954], [4.812, 0.899, 15.831], [3.189, 1.832, 21.505], [3.184, 1.836, 23.464], [4.782, 0.921, 24.081], [4.812, 0.937, 20.857], [1.589, 4.596, 16.422], [1.587, 4.636, 18.321], [3.181, 3.681, 18.946], [3.179, 3.713, 15.847], [1.589, 4.599, 21.507], [1.588, 4.593, 23.458], [3.18, 3.676, 24.091], [3.183, 3.677, 20.893], [-0.003, 1.836, 26.628], [-0.037, 1.817, 28.52], [1.582, 0.918, 29.162], [1.553, 0.902, 26.041], [-1.589, 4.593, 26.615], [-1.589, 4.595, 28.504], [-0.0, 3.672, 29.151], [0.002, 3.67, 26.062], [3.185, 1.833, 26.628], [3.216, 1.814, 28.58], [4.781, 0.917, 29.158], [4.812, 0.899, 26.036], [1.589, 4.596, 26.626], [1.587, 4.636, 28.525], [3.181, 3.681, 29.15], [3.179, 3.713, 26.051]]}, "superlattice_after_relaxing": {"cell_A": [[6.364, 0.0, 0.0], [-3.182, 5.511, 0.0], [0.0, 0.0, 30.457]], "symbols": ["Al", "N", "Al", "N", "Ga", "N", "Ga", "N", "Al", "N", "Al", "N", "Ga", "N", "Ga", "N", "Al", "N", "Ga", "N", "Al", "N", "Ga", "N", "Ga", "N", "Al", "N", "Ga", "N", "Al", "N", "Al", "N", "Al", "N", "Al", "N", "Al", "N", "Al", "N", "Ga", "N", "Ga", "N", "Al", "N", "Al", "N", "Ga", "N", "Al", "N", "Ga", "N", "Al", "N", "Ga", "N", "Ga", "N", "Ga", "N", "Ga", "N", "Al", "N", "Ga", "N", "Ga", "N", "Al", "N", "Ga", "N", "Ga", "N", "Ga", "N", "Al", "N", "Ga", "N", "Al", "N", "Ga", "N", "Ga", "N", "Al", "N", "Al", "N", "Ga", "N"], "positions_A": [[-0.003, 1.835, 1.248], [0.031, 1.855, 3.149], [1.595, 0.92, 3.74], [1.587, 0.915, 0.695], [0.009, 1.837, 6.284], [0.004, 1.836, 8.236], [1.598, 0.919, 8.862], [1.63, 0.938, 5.647], [-1.592, 4.595, 1.263], [-1.593, 4.593, 3.169], [-0.006, 3.672, 3.746], [-0.039, 3.655, 0.673], [-1.596, 4.593, 6.28], [-1.628, 4.576, 8.245], [-0.006, 3.676, 8.859], [-0.002, 3.674, 5.64], [3.183, 1.836, 1.235], [3.148, 1.857, 3.133], [4.767, 0.927, 3.763], [4.776, 0.959, 0.627], [3.174, 1.843, 6.29], [3.175, 1.879, 8.199], [4.764, 0.925, 8.85], [4.736, 0.938, 5.718], [1.591, 4.597, 1.248], [1.591, 4.556, 3.202], [3.187, 3.667, 3.748], [3.22, 3.659, 0.673], [1.596, 4.582, 6.293], [1.626, 4.57, 8.263], [3.186, 3.666, 8.851], [3.184, 3.629, 5.649], [0.004, 1.838, 11.39], [0.037, 1.86, 13.285], [1.588, 0.918, 13.879], [1.594, 0.916, 10.836], [-1.596, 4.589, 11.392], [-1.593, 4.59, 13.302], [-0.005, 3.671, 13.894], [-0.038, 3.654, 10.817], [3.179, 1.844, 11.39], [3.146, 1.862, 13.29], [4.775, 0.924, 13.888], [4.771, 0.96, 10.82], [1.597, 4.585, 11.383], [1.592, 4.549, 13.336], [3.187, 3.674, 13.897], [3.223, 3.649, 10.758], [0.003, 1.839, 16.39], [-0.032, 1.818, 18.288], [1.582, 0.917, 18.938], [1.556, 0.9, 15.781], [-0.005, 1.835, 21.49], [-0.003, 1.839, 23.396], [1.581, 0.924, 24.077], [1.556, 0.937, 20.901], [-1.589, 4.594, 16.377], [-1.587, 4.596, 18.273], [0.001, 3.671, 18.923], [-0.001, 3.672, 15.804], [-1.585, 4.592, 21.506], [-1.588, 4.591, 23.465], [0.003, 3.665, 24.089], [0.002, 3.634, 20.889], [3.178, 1.836, 16.403], [3.214, 1.816, 18.357], [4.784, 0.916, 18.925], [4.807, 0.901, 15.836], [3.192, 1.832, 21.491], [3.185, 1.836, 23.459], [4.782, 0.921, 24.082], [4.814, 0.938, 20.838], [1.589, 4.59, 16.39], [1.589, 4.632, 18.294], [3.182, 3.682, 18.924], [3.183, 3.712, 15.795], [1.59, 4.6, 21.492], [1.588, 4.594, 23.453], [3.179, 3.676, 24.088], [3.185, 3.678, 20.879], [-0.003, 1.836, 26.638], [-0.036, 1.816, 28.539], [1.583, 0.914, 29.18], [1.552, 0.903, 26.046], [-1.59, 4.594, 26.618], [-1.591, 4.596, 28.511], [-0.005, 3.674, 29.165], [0.003, 3.67, 26.07], [3.183, 1.834, 26.635], [3.214, 1.815, 28.593], [4.778, 0.919, 29.175], [4.812, 0.899, 26.045], [1.589, 4.596, 26.637], [1.589, 4.635, 28.545], [3.185, 3.681, 29.17], [3.178, 3.714, 26.056]]}, "run_times": ["r²SCAN+rVV10 relaxation of a strained layer in VASP, 2 runs (32 atoms): 610 to 1,066 s each on 16 vCPUs (AMD EPYC, Intel Xeon).", "r²SCAN and HSE06 levels of a strained layer in VASP, 2 runs (32 atoms): 1,461 to 1,725 s each on 16 vCPUs (AMD EPYC, Intel Xeon).", "r²SCAN levels of a strained layer, without and with spin–orbit coupling, in VASP, 2 runs (32 atoms): 455 to 636 s each on 16 vCPUs (AMD EPYC, Intel Xeon).", "r²SCAN relaxation of the superlattice in VASP, 2 runs (96 atoms): 943 to 968 s each on 60 vCPUs (Intel Xeon)."]}